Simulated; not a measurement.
{"property": "adsorption energy", "adsorbate": "SiH4", "adsorbate_name": "silane", "adsorbate_formula": "H4Si", "surface": "bare NiAl(110)", "series": ["Adsorption of the hydrides of Si, P, S and Cl on bare NiAl(110), changing the element", "Adsorption of the chlorosilanes on bare NiAl(110), changing the number of Cl", "Adsorption of the methylsilanes on bare NiAl(110), changing the number of methyl groups", "Adsorption of the dimethylaminosilanes on bare NiAl(110), changing the number of amino groups", "Adsorption of the compounds SiX4 on bare NiAl(110), changing the ligands", "Adsorption of the compounds MH4 on bare NiAl(110), changing the central atom M", "Adsorption of SiH4 on bare silicides and aluminides, changing the compound"], "definition": "The energy of the slab with one adsorbate, less those of the relaxed clean slab and the free adsorbate, so that a negative one means binding. It has no zero-point, thermal or spin–orbit term.", "method": "Plane-wave PAW DFT, with a dipole correction and Gaussian smearing of 0.2 eV, extrapolated to none. r²SCAN+rVV10 relaxed the slabs at a cutoff of 570 eV with a shifted 2×2 mesh, and their energies are single points with a Γ-centred 3×3 mesh. rev-vdW-DF2, vdW-DF2 and RPBE each relaxed the lowest structure and its references again, with no search of its own (so a looser form may be lower in it) and with the slab scaled to its own lattice, at 510 eV (570 for vdW-DF2). The free adsorbate is in a box, at Γ with 0.01 eV of smearing. The DFT code's cutoffs are the middle of a smooth edge, and its single points have its search for lower electronic states. The slab's runs have no spin.", "slab": "The slab was cut from the bulk crystal, with 4 atomic layers. The lowest 2 are held at the bulk's places. Its cell has 32 Ni and 32 Al, and one adsorbate on one side, which is 1.08 per nm².", "search": "The learned potential PET-MAD with D3 and another learned potential proposed poses from 208 starts and 48 further moves. DFT took a few steps in 10 trials, and went on to relax 2. The search was for the whole molecule, and didn't look for its reactions, whose products may lie much lower. Starts were put in contact, so a barrier may lie between the gas and a structure here.", "known_errors": "Against 16 measured energies of NH₃ and small organic molecules on Cu, Ag, Au and Pt, r²SCAN+rVV10 failed our check. It missed them by 0.22 eV on average (31% of their mean), always binding too strongly, and changes between like cases by 0.22 eV (42%). The other methods' errors in the energies were 11% in rev-vdW-DF2, 34% in vdW-DF2 and 55% in RPBE (4 cases). None of those adsorbates had Si. Against the RPA on its own structures, on Cu, Ru, Mo and TiN, r²SCAN+rVV10 bound molecules more strongly by 0.42 eV on average (44%, in 38 cases), and atoms and radicals by 0.45 eV (12%, in 17). rev-vdW-DF2 did so by 21% and 13%. In 70 random cases, two searches that were at least as thorough as this one differed by over 0.05 eV in five (by up to 1.2 eV, or about 50%), and in a sixth only one of them found a minimum with the molecule whole. So a lower structure is missed in a few per cent or more. In 25 cases, 1.3 to 2 times the area moved the energy by 0.02 eV on average (1%), and 0.19 at most. On ten metallic faces two more held layers moved CO's and O's energies by 0.06 eV on average (2%), and by 0.13 at most.", "doubts": ["Some of these results are doubtful; see the notes after them."], "adsorption_energy_eV": {"r²SCAN+rVV10": -1.18, "rev-vdW-DF2": -0.88, "vdW-DF2": 0.21, "RPBE": -0.38}, "agreement": "The functionals disagree on the sign, which is negative only in r²SCAN+rVV10, rev-vdW-DF2 and RPBE. They span 1.39 eV, or 118% of r²SCAN+rVV10's value.", "in_r²SCAN+rVV10": {"geometry": {"about": "A bond here is a distance within 0.4 Å of the sum of two covalent radii, or 0.3 Å with H.", "binding": "Its Si is bonded to 2 Ni of the surface; 2 of its H are each bonded to 1 Ni of the surface.", "bonds_to_the_surface": {"adsorbate Si (which had bonds to 4 H) to surface Ni": {"ang": [2.3, 2.3], "bond_index_ICOBI": [0.27, 0.27]}, "adsorbate H (which had bonds to 1 Si) to surface Ni": {"ang": [1.54, 1.54], "bond_index_ICOBI": [0.25, 0.25]}}, "height_of_its_lowest_Si_over_the_outermost_Al_and_Ni_ang": 1.94, "its_most_changed_bonds_free_and_adsorbed_ang": {"Si–H": [[1.481, 1.774], [1.481, 1.774], [1.481, 1.491], [1.481, 1.491]]}, "largest_move_in_the_slab_but_for_H_ang": {"Ni": 0.23}, "shortest_distance_to_its_periodic_images_ang": 7.94}, "parts_of_the_energy_eV": {"straining_the_slab": 0.45, "straining_the_adsorbate": 2.07, "joining_the_two_in_those_shapes": -3.7}, "rVV10's_term_within_the_whole_eV": -0.23, "bader_charges_e": {"net_on_the_adsorbate's_atoms": -0.18, "at_its_closest_bonds_before_and_after": {"adsorbate Si (which had bonds to 4 H)": [2.77, 2.02], "adsorbate H (which had bonds to 1 Si)": [-0.69, -0.42], "surface Ni": [-1.81, -1.38]}}, "dipole_of_the_free_adsorbate_debye": 0.0, "work_function_clean_and_covered_eV": [4.87, 4.62], "d_band_centre_of_the_clean_site_from_the_fermi_level_eV": {"Ni": -1.65}, "vibrations": {"about": "Harmonic and unscaled. The slab is fixed but for atoms bonded to the adsorbate (unless 6.5 or more times as heavy as their partner), so some modes are partly the slab's. The zero-point change is with all of it fixed. The adsorbed list has only modes with over 12% of their kinetic energy on the adsorbate. Modes against the surface are rough, and those under 100 cm⁻¹ aren't listed.", "free_per_cm": [2243, 2243, 2242, 2233, 977, 977, 908, 907, 907], "adsorbed_per_cm": [2160, 2150, 1719, 1717, 950, 911, 859, 688, 572, 448, 408, 337, 304, 238, 156, 135, 120, 112], "change_of_zero_point_energy_on_adsorption_eV": -0.01}, "other_relaxed_structures": [{"binding": "Its Si is bonded to 2 Al and 2 Ni of the surface; 1 of its H is bonded to 1 Ni of the surface; 2 of its H are each bonded to 1 Al of the surface.", "closest_bonds": ["adsorbate Si (which had bonds to 4 H) to surface Ni, 2.24 Å", "adsorbate Si (which had bonds to 4 H) to surface Ni, 2.38 Å"], "energy_from_the_same_zero_eV": -0.65}], "structure": {"about": "In Å, from the slab's nearest atom, with z along the outward normal.", "cell_ang": [[11.43, 0.0, 0.0], [-5.715, 8.082, 0.0], [0.0, 0.0, 23.0]], "adsorbate": ["Si -1.40 0.02 1.82", "H 0.34 -0.02 1.50", "H -1.37 1.20 2.72", "H -1.44 -1.18 2.72", "H -3.15 0.05 1.50"], "nearest_atoms_of_the_slab": ["Ni 0.00 0.00 0.00", "Ni -2.81 0.03 0.00", "Al -4.29 2.06 -0.06", "Al 1.48 -2.03 -0.06", "Al -4.28 -2.02 -0.07", "Al 1.48 2.05 -0.07", "Al -1.40 2.13 -0.11", "Al -1.41 -2.10 -0.11", "Ni -5.72 0.01 -0.24", "Ni 2.92 0.02 -0.24", "Al -4.25 0.01 -2.10", "Al 1.44 0.01 -2.10"]}}, "as_the_other_functionals_relaxed_it": {"rev-vdW-DF2": {"lattice_longer_by_percent": 0.8, "bond_from_its_Si_to_Ni_ang": 2.32}, "vdW-DF2": {"lattice_longer_by_percent": 2.8, "binding": "2 of its H are each bonded to 1 Ni of the surface; its Si is bonded to 2 Ni of the surface.", "bond_from_its_H_to_Ni_ang": 1.6}, "RPBE": {"lattice_longer_by_percent": 2.1, "bond_from_its_Si_to_Ni_ang": 2.34}}, "orbital_levels_from_the_vacuum_eV": {"about": "An empty level within 1.2 eV of the vacuum is left out.", "r²SCAN+rVV10": {"free_adsorbate": {"highest_filled": -8.83}}}, "notes_on_the_results": {"doubts": ["It counts as whole, but has 2 Si–H bonds stretched by over 18%, and so has gone part of the way to a reaction."]}, "runs_below": "They are those on the slab with its adsorbate, and any that ran out of memory. The references' had like inputs, and are left out with their warnings. The first steps were stopped after six on purpose, which the DFT code can call a failure.", "run_times": ["relaxations with a learned potential, and not DFT (69 atoms): 36 s on one shared H100.", "search for poses with the learned potential PET-MAD-S 1.6.0 and D3 (69 atoms): 533 s on 16 vCPUs (AMD EPYC).", "r²SCAN+rVV10 first steps from several poses in the DFT code, 3 runs (69 atoms): 257 to 458 s each on 8 vCPUs (AMD EPYC).", "r²SCAN+rVV10 forces at displaced structures, for vibrations, in the DFT code (69 atoms): 1,000 s on 8 vCPUs (AMD EPYC).", "r²SCAN+rVV10 single point, 2 runs (69 atoms): 260 to 452 s each on 8 vCPUs (AMD EPYC).", "rev-vdW-DF2 relaxation (69 atoms): 54 s on 8 vCPUs (AMD EPYC).", "rev-vdW-DF2 single point (69 atoms): 44 s on 8 vCPUs (AMD EPYC).", "vdW-DF2 relaxation (69 atoms): 89 s on 8 vCPUs (AMD EPYC).", "vdW-DF2 single point (69 atoms): 79 s on 8 vCPUs (AMD EPYC).", "RPBE relaxation (69 atoms): 47 s on 8 vCPUs (AMD EPYC).", "RPBE single point (69 atoms): 50 s on 8 vCPUs (AMD EPYC)."]}